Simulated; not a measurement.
{"formula": "BaGe3", "space_group": "P6_3/mmc", "property": "orbital make-up of the electronic states", "method": {"name": "r²SCAN, with Löwdin's projections of the states", "program": "our DFT code", "known_error": "In our tests on 61 crystals, our DFT code and VASP agreed within 0.05 eV on a centre and 1 point on a share nine times in ten, but another choice of orbitals often changes a share by 10 to 60% of itself, and typically moves a centre by 0.1 eV, or by 0.3 for an early metal's d and 0.7 for a metal's p."}, "notes": ["Our DFT code projects the states on free atoms' orbitals, made orthogonal by Löwdin's method, and our own script averages over energy, so counts and shares are approximate.", "A shell's centre is the mean energy of the middle 80% of its filled states, over all its element's atoms, and its marks are the means around their 10% and 90% points. Its count includes its share of the bonds, so a formally empty shell has one too.", "Energies are from the Fermi level, and states are counted down to −17 eV. A shell may have gaps between its marks, so its centre is a mean and needn't be a level. Weight in a distant band can pull a mark far out, and the centre too.", "Densities of states are of both spins, and are converged to about 5%, except beside narrow peaks and in dips. Those at the Fermi level are averaged over about 0.1 eV, so beside a steep edge they take in its tail.", "The rest of the states lies in shells that aren't named, such as most elements' outer s, or in no orbital, as between the atoms. Most metals' empty p shells aren't projected on, so their neighbours' counts and shares take in part of that weight.", "The empty d shell of Ba is projected on for the shares, and not for the counts.", "The d shell of Ba is wide enough to take in part of the neighbours' states, so its weight at the Fermi level can be too high.", "These states are calculated without spin–orbit coupling, which would split Ba 5p."], "caution": "The crystal's structure or ground state is in some doubt; see the notes after the results.", "values": {"filled_shells": {"Ba 5p": {"electrons_per_atom": 6.0, "centre_eV": -14.0, "lower_mark_eV": -14.2, "upper_mark_eV": -13.2}, "Ge 4s": {"electrons_per_atom": 1.6, "centre_eV": -7.88, "lower_mark_eV": -12.0, "upper_mark_eV": -3.4}, "Ge 4p": {"electrons_per_atom": 2.8, "centre_eV": -3.19, "lower_mark_eV": -9.5, "upper_mark_eV": -0.8}}, "states_at_the_fermi_level_per_eV_per_atom": 0.34, "mean_states_per_eV_per_atom_in_ranges_from_the_fermi_level": {"−1.5 to 0 eV": 0.36, "−0.3 to 0 eV": 0.28, "0 to 0.3 eV": 0.36, "0 to 1.5 eV": 0.36}, "shares_at_the_fermi_level_percent": {"Ge 4p": 67, "Ba 5d": 19, "Ge 4s": 11, "the rest": 3}, "states_at_the_fermi_level_per_eV_per_atom_of_its_element": {"Ba 5d": 0.26, "Ge 4s": 0.048, "Ge 4p": 0.3}}, "structure": {"cell": {"a": 6.851, "c": 5.129}, "sites": [["Ba", "2c", "1/3", "2/3", 0.25], ["Ge", "6h", 0.8746, 0.7492, 0.25]], "relaxed_in": "r²SCAN", "starting_structure": "a calculated one from the Materials Project"}, "ground_state": {"method": "r²SCAN", "program": "our DFT code", "energy_above_hull_meV_per_atom": 83, "magnetic_order": "none"}, "notes_on_the_results": {"notes": ["Within 1.5 eV of the Fermi level the density of states, per eV and atom and averaged over about 0.1 eV, is highest (0.52) at the upper end of that range. Within 1.5 eV of the Fermi level it is lowest (0.26) at +0.65 eV.", "The remaining notes are on the crystal's structure and ground state.", "Learned potentials relaxed some other structures of this formula and put them higher, and DFT didn't calculate them, so one may still be lower."]}, "run_times": {"this_property": ["Our DFT code, r²SCAN single point with density of states, 2 runs (8 atoms, 252 k-points, 1,573-point k-mesh for the density of states): 20 s each on 4 vCPUs (AMD EPYC).", "Of these, the runs added for the analysis of the shells (methods run: r²SCAN) used 80 vCPU-seconds.", "Of these, the runs added for the analysis of the Fermi level (methods run: r²SCAN) used 80 vCPU-seconds.", "A calculation may also rest on runs that weren't added for it."]}}